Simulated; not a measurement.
{"formula": "AgCuSe", "space_group": "Cmcm", "property": "spin–orbit splittings at the band edges", "method": {"name": "r²SCAN with spin–orbit coupling", "program": "dft", "known_error": "In our tests on 11 semiconductors with no atom heavier than tellurium, r²SCAN's split-off energies were typically 5% under the measured ones (in Carrier and Wei, arXiv:cond-mat/0403409), while its gaps are usually too narrow, and its spin splittings have had only one test against measurement (Sakano et al., arXiv:1205.3005)."}, "notes": ["The bands, and so the gap, were made self-consistent with spin–orbit coupling, with no atom moved.", "The crystal has an inversion, which with time reversal keeps every level twofold, so no band's spins are split.", "Coordinates of k are in the reciprocal axes of the conventional cell.", "The remaining notes are on the crystal's structure and ground state.", "r²SCAN puts Cu's and Ag's filled d levels too high, so such a compound's gap is typically 0.6 to 1.1 eV too narrow, and can close."], "structure": {"cell": {"a": 4.073, "b": 7.248, "c": 8.142}, "sites": [["Ag", "4a", 0, 0, 0], ["Cu", "4c", 0, 0.455, 0.25], ["Se", "4c", 0, 0.7855, 0.25]], "relaxed_in": "r²SCAN", "starting_structure": "a calculated one from the Open Quantum Materials Database"}, "values": {"r²SCAN_gap_without_the_coupling_eV": 0.14, "r²SCAN_gap_with_the_coupling_eV": 0.14, "valence_top_at": "Γ", "conduction_bottom_at": "near k = (0, 0.1, 0)", "valence_spin_splitting_meV": 0, "valence_spin_splitting_coefficient_α_eV_Å": 0, "conduction_spin_splitting_meV": 0, "conduction_spin_splitting_coefficient_α_eV_Å": 0}, "ground_state": {"method": "r²SCAN", "program": "dft", "energy_above_hull_meV_per_atom": 42, "magnetic_order": "none"}, "notes_on_the_results": {"notes": ["Without the coupling, neither edge is a threefold level that lies clear of the other bands, so no split-off energy is given.", "The remaining notes are on the crystal's structure and ground state.", "Another structure of this formula, one from Alexandria in space group C2/m, lies 34 meV per atom below the crystal."]}, "run_times": {"this_property": ["r²SCAN+SOC single point with band energies (6 atoms, 120 k-points, with a search for the band edges over many further k-points): 12 s on 16 vCPUs (AMD EPYC)."]}}